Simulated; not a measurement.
{"formula": "Sc4SiS2", "space_group": "Cmcm", "property": "relaxed structure and formation energy", "method": {"name": "r²SCAN", "program": "dft", "known_error": "On compounds other than oxides and halides in our tests, it missed measured formation enthalpies by 0.06 eV per atom and volumes by 1.6% on average. Its competing phases and elements may have used any of our builds. Put on one zero, their energies agreed within 0.13 meV per atom in nine of ten, but about one magnetic run in fifty ended in another state."}, "notes": ["A learned potential took the relaxation's first steps, and DFT finished it. No distortion of lower symmetry was looked for, except any that an order of spins or orbitals brings, so the crystal may be unstable against one.", "The hull is built from a list of measured and predicted phases of these elements, in the same method. Most of those were relaxed by a learned potential and then loosely by DFT, which in a few left the potential's cell as it was.", "In our tests the cohesive energies of 22 transition metals missed by 0.4 eV per atom on average, and a compound carries its elements' errors in proportion.", "The states at the Fermi level are averaged over about 0.1 eV.", "A label such as Sc1 counts that element's sites, in the structure's order.", "The formation energy is relative to hcp Sc (ferromagnetic in r²SCAN, unlike the real metal; the moments lower that metal by about 40 meV per Sc atom), diamond Si and orthorhombic S₈.", "Our list of phases has no other structure of this formula, so none was compared."], "values": {"formation_energy_eV_per_atom": -1.487, "energy_above_hull_meV_per_atom": 35, "cohesive_energy_eV_per_atom": 5.3, "band_gap_eV": 0.0, "states_at_fermi_level_per_eV_per_atom": 0.66, "unenhanced_sommerfeld_coefficient_mJ_per_K2_per_mol_of_atoms": 1.56, "density_g_per_cm3": 3.35, "volume_Å3_per_atom": 19.28, "magnetic_order": "none", "dimensions_of_bonding": 3, "is_polar": false, "nearest_neighbours_Å": {"Sc–S": 2.49, "Sc–Si": 2.68}, "neighbours": {"Sc1": "4 S at 2.57 Å, 2 Si at 3.30 Å and 12 Sc (2 at 3.59, 8 at 3.62 and 2 at 3.71 Å)", "Sc2": "2 S at 2.50 Å, 2 Si at 2.68 Å and 12 Sc at 3.56 to 3.71 Å", "Sc3": "3 S (1 at 2.49 and 2 at 2.59 Å), 2 Si at 2.80 Å and 11 Sc (1 at 3.07 and 10 at 3.56 to 3.71 Å)", "Si": "8 Sc (2 at 2.68, 4 at 2.80 and 2 at 3.30 Å)", "S": "6 Sc at 2.49 to 2.59 Å [SSc₆ octahedron]"}, "shortest_distances_of_other_pairs_Å": {"Si–Si": 3.71}, "lowest_mixture_of_other_formulas": [{"formula": "ScS", "space_group": "P6_3/mmc", "share_of_atoms": 0.571, "formation_energy_eV_per_atom": -2.123, "structure_is_by_analogy": true}, {"formula": "Sc5Si3", "space_group": "P6_3/mcm", "share_of_atoms": 0.381, "formation_energy_eV_per_atom": -0.81, "structure_is_from": "the Materials Project"}, {"formula": "Sc", "share_of_atoms": 0.048}], "energy_above_that_mixture_meV_per_atom": 35}, "structure": {"cell": {"a": 3.715, "b": 11.956, "c": 12.155}, "sites": [["Sc", "4a", 0, 0, 0], ["Sc", "4c", 0, 0.4469, 0.25], ["Sc", "8f", 0, 0.2728, 0.6237], ["Si", "4c", 0, 0.108, 0.25], ["S", "8f", 0, 0.3643, 0.0608]], "relaxed_in": "r²SCAN", "before_relaxation": {"source": "a calculated one from the Alexandria database", "space_group": "Cmcm", "cell": {"a": 3.722, "b": 11.945, "c": 12.174}, "sites": [["Sc", "4a", 0, 0, 0], ["Sc", "4c", 0, 0.4478, 0.25], ["Sc", "8f", 0, 0.2733, 0.6233], ["Si", "4c", 0, 0.1086, 0.25], ["S", "8f", 0, 0.364, 0.0615]]}}, "notes_on_the_results": {"notes": ["Through its 4 S, Sc1 shares edges with 4 Sc, and corners with 12 Sc (Sc–S–Sc 91 to 179°). Through its 2 S, Sc2 shares corners with 10 Sc (Sc–S–Sc 89 to 177°). Through its 3 S, Sc3 shares edges with 3 Sc, and corners with 9 Sc (Sc–S–Sc 89 to 179°). That count leaves out Si.", "The relaxed crystal is itself among the listed phases, one from Alexandria.", "No lower state came from starting with parallel or opposed spins. The first, coarse run had moments, which died in the relaxation."]}, "run_times": {"relaxation_and_ground_state": ["The learned potential PET-MAD, first guess at the structure, which DFT may not use (14 atoms): 12 s on 4 vCPUs (AMD EPYC).", "r²SCAN single point, 2 runs (14 atoms): 12 s (180 k-points, light settings) and 21 s (40 k-points, spin-polarised) on 4 vCPUs (AMD EPYC).", "r²SCAN single point, 10 runs: from 10 s (14 atoms, 324 k-points) to 25 s (14 atoms, 180 k-points, spin-polarised, light settings) on 16 vCPUs (AMD EPYC), summing to 2.4 min.", "r²SCAN relaxation, 2 runs (14 atoms, 180 k-points, spin-polarised, 5 steps): 23 to 26 s each on 16 vCPUs (AMD EPYC).", "r²SCAN single point with band energies (14 atoms, 192 k-points, bands at 147 k-points): 15 s on 16 vCPUs (AMD EPYC).", "Together these used 58 vCPU-minutes."]}}